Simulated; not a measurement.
{"formula": "Fe3Ni12Ga", "space_group": "P4/mmm", "property": "plasma frequency and Fermi velocity", "method": {"name": "r²SCAN", "program": "The DFT code and BoltzTraP2 26.3.1", "known_error": "In our tests on 28 metals, its plasma frequencies missed the measured ones by 13% in the median and were mostly too high, most of all in the magnets Fe and FeSn, at 1.7 and 2.6 times the measured."}, "notes": ["BoltzTraP2 interpolated the bands from 5103 irreducible k-points. The sums over the Fermi surface are at 300 K, without spin–orbit coupling. The plasma frequency is Drude's, unscreened. All electrons are taken to have one mean free path λ, which isn't calculated. Correlations that make electrons heavier are left out.", "These are the figures of the magnetic order that is given, and can change much with that order.", "The remaining notes are on the crystal's structure and ground state.", "r²SCAN can give a metal moments that are too large, or that the real one lacks, and can choose the wrong order."], "values": {"plasma_frequency_eV": 5.16, "rms_fermi_velocity_1e5_m_per_s": 4.65, "resistivity_times_mean_free_path_1e-16_ohm_m2": 11.1, "lowest_plasma_frequency_eV": 4.82, "highest_plasma_frequency_eV": 5.31, "resistivity_times_mean_free_path_along_best_axis_1e-16_ohm_m2": 10.2, "resistivity_times_mean_free_path_along_worst_axis_1e-16_ohm_m2": 13.5, "spin_polarisation_of_current_percent": 68}, "structure": {"cell": {"a": 3.521, "c": 14.065}, "sites": [["Fe", "1a", 0, 0, 0], ["Fe", "2g", 0, 0, 0.2499], ["Ni", "1c", 0.5, 0.5, 0], ["Ni", "1d", 0.5, 0.5, 0.5], ["Ni", "2h", 0.5, 0.5, 0.2488], ["Ni", "4i", 0, 0.5, 0.1245], ["Ni", "4i", 0, 0.5, 0.3722], ["Ga", "1b", 0, 0, 0.5]], "relaxed_in": "r²SCAN", "starting_structure": "a calculated one from the Alexandria database"}, "ground_state": {"method": "r²SCAN", "program": "dft", "energy_above_hull_meV_per_atom": 0, "magnetic_order": "ferromagnetic"}, "notes_on_the_results": {"notes": ["The plasma frequency is 5.31 eV in the ab plane and 4.82 along c, with a root mean square of 5.16.", "The resistivity times λ is 10.2 × 10⁻¹⁶ Ω m² in the ab plane and 13.5 along c, with a harmonic mean of 11.1.", "The mean plasma frequency is 4.73 eV for the majority spin and 2.06 eV for the minority spin, which add in squares. In these sums the two spins have 0.15 and 0.36 states per eV and atom, with root-mean-square velocities of 7.88 and 2.21 × 10⁵ m/s. With one relaxation time, the current's spin polarisation is 68%, in favour of the majority spin."]}, "run_times": {"this_property": ["r²SCAN single point with band energies, 47 runs (16 atoms, 1,176 k-points, spin-polarised): from 40 s (bands at 57 k-points) to 2.6 min (bands at 154 k-points) on 16 vCPUs, summing to 51 min.", "BoltzTraP2, band interpolation and Boltzmann transport, 5 runs (16 atoms): from 26 s (28 bands, 57 irreducible k-points) to 69 s (29 bands, 1,890 irreducible k-points) on 4 vCPUs (Intel Xeon), summing to 3.6 min.", "BoltzTraP2, band interpolation and Boltzmann transport (16 atoms, 29 bands, 5,103 irreducible k-points): 2.6 min on 32 vCPUs (Intel Xeon).", "Together these used 15 vCPU-hours."]}}